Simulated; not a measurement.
{"formula": "NaAgRuF6", "space_group": "P-31c", "property": "magnetic ground state among collinear orders", "method": {"name": "r²SCAN", "program": "dft", "known_error": "On insulators without a U in our tests, it told rightly whether a magnet has a net moment or is an antiferromagnet in 124 of 135, missed measured ordered moments by 0.4 μB on average, and gave an order to 9 of 22 that really have none. Its competing phases and elements may have used any of our builds. Put on one zero, their energies agreed within 0.13 meV per atom in nine of ten, but about one magnetic run in fifty ended in another state."}, "notes": ["The moments are spins alone, and a site's is that within a sphere whose radius is about 0.4 of its atom's shortest bond. That holds only a third to three quarters of a 4d or 5d ion's spin."], "caution": "Some of these results are doubtful; see the notes after them.", "values": {"magnetic_order": "ferromagnetic", "kind_of_order_is_decided_in_this_method": false, "net_moment_μB_per_formula_unit": 2.0, "magnetisation_T": 0.18, "site_moments_μB": {"Ru": 1.18, "F": [0.07, 0.04]}, "list_of_orders_from_another_structure_or_filling": [{"order": "parallel spins", "energy_meV_per_magnetic_atom": 0}, {"order": "spins opposed in none of the Ru–Ru pairs at 5.63 Å and all at 5.73 Å", "energy_meV_per_magnetic_atom": 0.2}, {"order": "spins opposed in all of the Ru–Ru pairs at 5.63 Å and none at 5.73 Å", "energy_meV_per_magnetic_atom": 0.6}, {"order": "spins opposed in all of the Ru–Ru pairs at 5.63 Å and all at 5.73 Å", "energy_meV_per_magnetic_atom": 0.6}]}, "structure": {"cell": {"a": 5.648, "c": 9.503}, "sites": [["Na", "2c", "1/3", "2/3", 0.25], ["Ag", "2b", 0, 0, 0], ["Ru", "2d", "2/3", "1/3", 0.25], ["F", "12i", 0.0473, 0.3865, 0.6358]], "relaxed_in": "r²SCAN", "starting_structure": "a calculated one from the Alexandria database"}, "ground_state": {"method": "r²SCAN", "program": "dft", "energy_above_hull_meV_per_atom": 16}, "notes_on_the_results": {"notes": ["By their coarse meshes of k-points, the list's energies can be several meV off.", "The runs in the list of orders had another structure, spin state or filling of the orbitals than the ground state, so their energies don't measure the coupling of its spins.", "The lowest orders that were compared lie within 1 meV per magnetic atom of each other, so in this method the crystal would order only below about 10 K, if at all, unless other pairs of spins couple more strongly.", "The magnetic order is undecided, since the lowest states are too close to rank with confidence. One of them has opposed spins and no net moment, and the values are for another.", "This is the lowest state found from 22 collinear starts. The list's distances and energies, per Ru, are from rougher runs with fewer k-points, on one structure close to the final one. With the two compared states relaxed and with the full k-points, the best other state lies 0.2 meV per Ru higher. The gap depends on the order: in r²SCAN and on the same k-points, another state, with opposed spins and no net moment, has a gap that is 0.11 eV wider. The list leaves out further states, from +0.6 up.", "Parallel spins gain 108 meV per Ru on leaving the crystal's symmetry, under which the electrons share a degenerate level's orbitals equally. That comes from filling some of those orbitals rather than others, together with the distortion, and mostly from the filling if the atoms hardly move.", "A distortion to a lower symmetry strains the crystal by up to 0.9% and shifts atoms by up to 0.05 Å, which is averaged out in the structure that is given. Before that averaging, Ru has 6 F (4 at 1.92 and 2 at 1.95 Å).", "Without a U, the gap in r²SCAN of a compound with moments on an open d shell can be several times too narrow.", "The ground state leaves out spin–orbit coupling, which is strong on Ru, and can change or remove the moments, and with them the order and any gap."]}}